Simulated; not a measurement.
{"formula": "Ti6ZnAl2", "space_group": "C2/m", "property": "orbital make-up of the electronic states", "method": {"name": "r²SCAN, with Löwdin's projections of the states", "program": "our DFT code", "known_error": "In our tests on 61 crystals, our DFT code and VASP agreed within 0.05 eV on a centre and 1 point on a share nine times in ten, but another choice of orbitals often changes a share by 10 to 60% of itself, and typically moves a centre by 0.1 eV, or by 0.3 for an early metal's d and 0.7 for a metal's p."}, "notes": ["Our DFT code projects the states on free atoms' orbitals, made orthogonal by Löwdin's method, and our own script averages over energy, so counts and shares are approximate.", "A shell's centre is the mean energy of the middle 80% of its filled states, over all its element's atoms, and its marks are the means around their 10% and 90% points. Its count includes its share of the bonds, so a formally empty shell has one too.", "In our tests against measurement (in arXiv:1505.05245 and arXiv:2007.11150), r²SCAN put the d states of Zn and Cd 1.6 to 3.2 eV too high.", "Energies are from the Fermi level, and states are counted down to −17 eV. A shell may have gaps between its marks, so its centre is a mean and needn't be a level. Weight in a distant band can pull a mark far out, and the centre too.", "Densities of states are of both spins, and are converged to about 5%, except beside narrow peaks and in dips. Those at the Fermi level are averaged over about 0.1 eV, so beside a steep edge they take in its tail.", "The rest of the states lies in shells that aren't named, such as most elements' outer s, or in no orbital, as between the atoms. Most metals' empty p shells aren't projected on, so their neighbours' counts and shares take in part of that weight."], "caution": "The crystal's structure or ground state is in some doubt; see the notes after the results.", "structure": {"cell": {"a": 13.857, "b": 3.088, "c": 7.152, "beta": 104.37}, "sites": [["Ti", "4i", 0.2204, 0, 0.3248], ["Ti", "4i", 0.3366, 0, 0.0111], ["Ti", "4i", 0.4463, 0, 0.6855], ["Zn", "2a", 0, 0, 0], ["Al", "4i", 0.1095, 0, 0.6422]], "relaxed_in": "r²SCAN", "starting_structure": "a calculated one from the Alexandria database"}, "values": {"filled_shells": {"Ti 3d": {"electrons_per_atom": 3.0, "centre_eV": -1.32, "lower_mark_eV": -3.3, "upper_mark_eV": -0.3}, "Zn 3d": {"electrons_per_atom": 9.9, "centre_eV": -7.34, "lower_mark_eV": -7.5, "upper_mark_eV": -7.2}, "Al 3p": {"electrons_per_atom": 2.6, "centre_eV": -2.63, "lower_mark_eV": -5.6, "upper_mark_eV": -0.7}}, "states_at_the_fermi_level_per_eV_per_atom": 0.58, "mean_states_per_eV_per_atom_in_ranges_from_the_fermi_level": {"−1.5 to 0 eV": 1.04, "−0.3 to 0 eV": 0.68, "0 to 0.3 eV": 0.76, "0 to 1.5 eV": 1.24}, "shares_at_the_fermi_level_percent": {"Ti 3d": 84, "Al 3p": 6, "the rest": 10}, "states_at_the_fermi_level_per_eV_per_atom_of_its_element": {"Ti 3d": 0.73, "Zn 3d": 0.009, "Al 3p": 0.15}}, "ground_state": {"method": "r²SCAN", "program": "our DFT code", "energy_above_hull_meV_per_atom": 62, "magnetic_order": "antiferromagnetic"}, "notes_on_the_results": {"notes": ["Within 1.5 eV of the Fermi level the density of states, per eV and atom and averaged over about 0.1 eV, is highest (1.82) at +1.00 eV. Within 1.5 eV of the Fermi level it is lowest (0.58) at −0.05 eV.", "The remaining notes are on the crystal's structure and ground state.", "Only some starts reach its moments, and DFT often gives such a metal moments that the real one lacks, so this one's may not be real."]}, "run_times": {"this_property": ["Our DFT code, r²SCAN single point with density of states (18 atoms, 210 k-points, 1,200-point k-mesh for the density of states, spin-polarised): 3.6 min on 16 vCPUs (AMD EPYC)."]}}